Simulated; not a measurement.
{"formula": "Mn2V2O7", "space_group": "P2_1/c", "property": "band gap and magnetic moments under pressure", "method": {"name": "r²SCAN+U (U = 1.7 eV on Mn and 1 eV on V), from cells of slightly less and more volume with the shape and atoms relaxed, at 0 K", "program": "dft", "known_error": "In our tests of r²SCAN on nine mostly stiff crystals without moments, the gap's dE/d ln V was on average 1.0 eV from the measured one and its dE/dP 7 meV per GPa, though a soft crystal's error per GPa can be many times that, and those tests say nothing of a magnet's slopes."}, "notes": ["The remaining notes are on the crystal's structure and ground state.", "In our tests on oxides of divalent Mn or Ni, the gap in r²SCAN with a U was mostly too narrow, by up to 1.8 eV.", "r²SCAN+U can choose the wrong magnetic order, or give one to a crystal that really has none."], "caution": "The crystal's structure or ground state is in some doubt; see the notes after the results.", "values": {"gap_slope_with_pressure_meV_per_GPa": -32.9, "gap_slope_with_log_volume_eV": 2.68, "least_direct_gap_slope_with_log_volume_eV": 2.77, "log_moment_slope_with_log_volume": 0.06, "hydrostatic_bulk_modulus_GPa": 81.5}, "structure": {"cell": {"a": 4.957, "b": 10.43, "c": 5.445, "beta": 97.53}, "sites": [["Mn", "4e", 0.3935, 0.1536, 0.5977], ["V", "4e", 0.1448, 0.6192, 0.3338], ["O", "2a", 0, 0, 0], ["O", "4e", 0.1188, 0.2142, 0.2859], ["O", "4e", 0.2958, 0.5421, 0.1126], ["O", "4e", 0.3864, 0.6926, 0.5418]], "relaxed_in": "r²SCAN+U (U = 1.7 eV on Mn and 1 eV on V)", "starting_structure": "a calculated one from the Alexandria database"}, "ground_state": {"method": "r²SCAN+U", "program": "dft", "energy_above_hull_meV_per_atom": 6, "band_gap_eV": 1.79, "magnetic_order": "antiferromagnetic"}, "notes_on_the_results": {"notes": ["With 2% less and more volume (steps of 0.02 in ln V), and the shape and atoms relaxed, in the same magnetic order, the pressure changes by +1.73 and −1.53 GPa, which is a bulk modulus of 81.5 GPa. Each 1% of volume changes a by 0.22%, b by 0.29% and c by 0.54%, and the angles too.", "The r²SCAN+U gap changes by −54 meV when squeezed and by +53 meV when stretched, so dE/d ln V is 2.68 eV and dE/dP is −32.9 meV per GPa.", "The least direct gap changes by −56 meV when squeezed and by +55 meV when stretched, so its dE/d ln V is 2.77 eV and its dE/dP is −34.0 meV per GPa.", "The integral of the spin density's size, which is 0.89 μB per atom, changes by −0.13% when squeezed and by +0.12% when stretched, so d ln m/d ln V is 0.06.", "The remaining notes are on the crystal's structure and ground state.", "The crystal lies 6 meV per atom above another structure of this formula, a measured one (COD 9009314) in space group C2/m."]}, "run_times": {"this_property": ["r²SCAN+U relaxation in a fixed cell, 7 runs (44 atoms, 72 k-points, spin-polarised): from 51 s to 2.5 min (both of those: 5 steps) on 16 vCPUs, summing to 12 min.", "r²SCAN+U single point with band energies, 3 runs (44 atoms, 72 k-points, bands at 75 k-points, spin-polarised): 1.8 to 2.7 min each on 16 vCPUs (Intel Xeon), summing to 7.2 min.", "Together these used 5.0 vCPU-hours."]}}